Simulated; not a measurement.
{"material": "amorphous Zr₇₂Si₂₈", "family": "amorphous metals", "design": {"base": "Zr", "second": "Si", "second_percent": 28, "third": null, "third_percent": 0, "fourth": null, "fourth_percent": 0}, "nominal_atomic_percent": {"Si": 28.0, "Zr": 72.0}, "method": "One cell of this glass, which learned potentials quenched from the melt and DFT then relaxed. One cell's values scatter about the glass's. So fast a quench leaves more disorder than a real glass has, and the composition may really crystallise or unmix. VASP then calculated the cells in r²SCAN at one k-point, without spin. A cell counts as relaxed if no force is over 0.15 eV/Å. For the moduli, our DFT code relaxed the atoms of this cell further, to a tolerance of 0.01 eV/Å, in r²SCAN at one k-point, at VASP's volume and with spin treated as in VASP. No atom moved by more than 0.04 Å. Our DFT code then relaxed the atoms again under each of six strains, at ±1%. A cell gives no moduli if an atom then moves by over 0.15 Å. One k-point is coarse for a metal, so a finer mesh could move the moduli either way. The moduli are Voigt's averages, an upper bound. Neighbours are counted within the mean of their solid-angle shells, and their means are over the atoms. The mean bond length averages each kind of bond's median. The formation energy is from the elements' crystals and molecules, whose runs had their own cutoff and k-meshes, with no correction.", "check_against_measurements": {"summary": "Against measurements on amorphous metals, this method's mean error, and its root-mean-square error in a change, were: density 3% high and 9% (31 cases); Young's modulus 9% low and 17% (58 cases, and 2 with no value). Over amorphous materials of all sorts, they were 1% high and 2% for 50 bond lengths, and 1% high and 13% for 53 coordination numbers. No formation energy or thermal conductivity was compared. Magnetisations were compared almost only for alloys rich in Fe, Co and Ni. The spins start parallel, so a dilute alloy can keep a moment here and really be no ferromagnet, as Co₄₅Y₅₅ did, with 0.12 T. Moduli for which DFT relaxed the atoms under strain, as here, weren't compared with measurements. In those that were, a learned potential proposed how the atoms shift, which relaxes them less fully, and so gives stiffer values. So this record's method is probably further below measured moduli, on average, than that comparison shows.", "properties": {"density": {"bar": "missed, with an error in a change of 9%, against a bar of 5.5% and 80% for predicting no change", "least_change_taken_as_resolved": "10%"}, "Young's modulus": {"bar": "unchecked", "least_change_taken_as_resolved": "22%"}}}, "atoms_in_the_cell": {"Si": 28, "Zr": 72}, "density_g_per_cm3": 5.994, "youngs_modulus_gpa": 105.447, "mean_coordination": 11.98, "mean_bond_length_angstrom": 3.081, "formation_energy_ev_per_atom": -0.474, "bulk_modulus_gpa": 109.215, "shear_modulus_gpa": 39.373, "failures": [], "structure_from_the_learned_potential": {"cubic_cell_side_angstrom": 12.683, "positions_angstrom": {"Si": [[3.227, 1.326, 7.997], [2.94, 10.516, 11.973], [5.223, 6.988, 10.52], [3.31, 8.789, 1.591], [5.276, 10.375, 6.03], [4.071, 6.803, 8.338], [11.544, 7.009, 7.791], [11.91, 11.94, 2.957], [10.926, 9.414, 6.108], [11.739, 10.018, 0.279], [9.491, 5.278, 0.938], [10.775, 2.43, 4.918], [1.161, 6.121, 11.045], [7.792, 9.236, 0.563], [9.14, 9.402, 4.312], [2.32, 4.382, 1.764], [2.638, 12.315, 3.718], [5.693, 2.493, 5.53], [8.544, 0.401, 7.644], [2.094, 4.934, 5.611], [7.776, 10.95, 9.108], [5.538, 1.181, 0.078], [11.634, 6.198, 3.631], [9.395, 3.223, 10.117], [9.244, 4.0, 6.053], [9.473, 0.633, 12.601], [6.875, 4.795, 2.354], [7.995, 12.257, 3.583]], "Zr": [[12.407, 5.645, 0.867], [0.539, 12.647, 7.792], [7.334, 12.068, 0.881], [6.689, 6.304, 8.059], [10.515, 11.307, 8.316], [0.467, 10.995, 10.783], [9.647, 10.736, 1.916], [6.602, 9.886, 3.068], [7.346, 2.987, 7.913], [3.358, 6.367, 0.119], [8.166, 1.608, 5.272], [11.674, 8.925, 3.124], [0.424, 3.842, 3.643], [0.462, 7.564, 5.58], [3.457, 9.665, 4.072], [11.699, 7.877, 10.425], [2.719, 8.35, 10.183], [3.505, 1.79, 2.183], [12.079, 0.088, 0.173], [6.911, 4.978, 5.121], [1.202, 3.045, 7.479], [4.797, 1.96, 10.181], [6.809, 8.118, 5.468], [0.578, 10.623, 5.115], [10.996, 3.043, 12.681], [9.623, 4.241, 3.317], [1.409, 10.937, 1.676], [6.46, 2.126, 2.75], [0.31, 1.0, 4.953], [10.425, 12.126, 5.232], [6.724, 4.473, 10.442], [4.168, 4.395, 3.673], [0.279, 9.412, 8.149], [9.574, 10.822, 11.353], [8.528, 7.235, 2.824], [10.127, 7.899, 0.329], [5.378, 12.516, 4.391], [7.894, 10.86, 6.216], [3.423, 4.775, 10.135], [1.863, 6.884, 3.019], [5.763, 0.185, 7.673], [2.784, 0.564, 12.249], [1.442, 3.438, 12.171], [7.708, 8.228, 10.621], [11.018, 0.893, 10.288], [0.671, 1.521, 2.017], [3.021, 11.845, 6.332], [5.632, 9.282, 8.536], [1.346, 1.474, 10.08], [4.426, 11.539, 1.522], [3.065, 1.995, 5.236], [2.901, 8.995, 7.086], [1.071, 8.315, 0.096], [7.852, 0.873, 10.368], [12.069, 4.304, 9.815], [11.895, 4.758, 6.205], [10.629, 2.136, 7.65], [4.087, 6.776, 5.596], [6.998, 6.457, 0.154], [5.208, 8.986, 12.372], [10.004, 1.227, 2.541], [7.935, 3.023, 0.21], [4.289, 4.028, 7.345], [1.463, 6.192, 8.123], [3.158, 11.537, 9.338], [9.252, 8.598, 8.26], [9.567, 5.731, 11.1], [9.508, 5.328, 8.308], [4.892, 3.844, 0.422], [5.653, 11.574, 10.968], [9.738, 6.877, 5.569], [5.231, 7.076, 2.694]]}}, "structure_relaxed_by_dft": {"cubic_cell_side_angstrom": 12.678, "positions_angstrom": {"Si": [[3.25, 1.3, 8.018], [2.885, 10.471, 11.996], [5.239, 6.955, 10.51], [3.243, 8.738, 1.606], [5.236, 10.383, 6.055], [4.055, 6.746, 8.311], [11.549, 7.015, 7.775], [11.92, 11.96, 2.999], [10.907, 9.447, 6.135], [11.721, 10.015, 0.203], [9.465, 5.292, 0.954], [10.791, 2.483, 4.93], [1.185, 6.139, 11.018], [7.784, 9.303, 0.469], [9.143, 9.448, 4.309], [2.326, 4.36, 1.731], [2.64, 12.323, 3.733], [5.696, 2.43, 5.545], [8.541, 0.392, 7.607], [2.08, 4.899, 5.598], [7.774, 10.945, 9.073], [5.567, 1.188, 0.081], [11.573, 6.257, 3.574], [9.401, 3.25, 10.106], [9.227, 4.036, 6.067], [9.487, 0.606, 12.643], [6.885, 4.778, 2.352], [7.992, 12.25, 3.568]], "Zr": [[12.41, 5.65, 0.792], [0.51, 0.006, 7.827], [7.311, 12.073, 0.888], [6.68, 6.299, 8.04], [10.535, 11.321, 8.33], [0.487, 11.017, 10.713], [9.672, 10.781, 1.882], [6.599, 9.877, 2.997], [7.358, 2.979, 7.932], [3.364, 6.349, 0.109], [8.19, 1.639, 5.247], [11.653, 9.01, 3.154], [0.364, 3.864, 3.563], [0.446, 7.631, 5.579], [3.415, 9.62, 4.096], [11.663, 7.896, 10.405], [2.793, 8.347, 10.151], [3.585, 1.738, 2.163], [12.1, 0.114, 0.188], [6.867, 4.98, 5.125], [1.168, 3.028, 7.508], [4.852, 1.928, 10.19], [6.789, 8.138, 5.424], [0.523, 10.664, 5.18], [10.987, 3.071, 0.038], [9.584, 4.253, 3.338], [1.394, 10.885, 1.691], [6.5, 2.104, 2.741], [0.302, 1.02, 4.985], [10.386, 12.131, 5.245], [6.702, 4.513, 10.47], [4.156, 4.378, 3.645], [0.337, 9.415, 8.14], [9.547, 10.819, 11.338], [8.547, 7.23, 2.849], [10.09, 7.88, 0.349], [5.365, 12.489, 4.375], [7.866, 10.841, 6.219], [3.388, 4.756, 10.129], [1.858, 6.83, 3.057], [5.741, 0.187, 7.66], [2.785, 0.53, 12.262], [1.406, 3.411, 12.161], [7.718, 8.207, 10.575], [11.033, 0.92, 10.332], [0.744, 1.502, 2.052], [2.963, 11.817, 6.363], [5.633, 9.242, 8.54], [1.363, 1.418, 10.122], [4.388, 11.473, 1.562], [3.059, 1.987, 5.278], [2.929, 8.921, 7.059], [1.054, 8.307, 0.061], [7.931, 0.844, 10.33], [12.07, 4.327, 9.818], [11.891, 4.808, 6.161], [10.583, 2.149, 7.675], [4.117, 6.726, 5.567], [7.003, 6.464, 0.17], [5.157, 8.957, 12.384], [10.019, 1.241, 2.577], [7.987, 3.05, 0.154], [4.31, 3.991, 7.371], [1.451, 6.185, 8.075], [3.213, 11.542, 9.407], [9.235, 8.587, 8.219], [9.564, 5.769, 11.121], [9.51, 5.346, 8.316], [4.94, 3.852, 0.403], [5.726, 11.505, 10.96], [9.694, 6.897, 5.574], [5.205, 7.043, 2.671]]}}, "run_times": ["tight r²SCAN relaxation in our DFT code, 6 runs (100 atoms): 21 to 130 s each on 16 vCPUs (AMD EPYC, Intel Xeon).", "r²SCAN relaxations in our DFT code at a strain of each sign, 20 runs (100 atoms): 41 to 273 s each on 16 vCPUs (AMD EPYC, Intel Xeon)."]}